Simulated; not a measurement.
{"formula": "LiBaB9O15", "space_group": "R-3c", "property": "the gap and the moments in a hybrid functional", "method": {"name": "a hybrid functional, starting from the crystal as relaxed in r²SCAN", "program": "dft", "settings": {"hybrid": "r2SCANh"}, "run_in": "r²SCANh", "as_run": ["The DFT code calculated the crystal as relaxed in r²SCAN, with no atom moved, in r²SCANh, which has 10% exact exchange at every range, with the rest of exchange and correlation from r²SCAN."], "in_general": "Bands and any moments are made self-consistent in the hybrid from the ground state's magnetic order, with atoms held and without spin–orbit coupling. The less a crystal screens, the more exact exchange it needs. In our tests against 125 nonmagnetic solids' measured gaps, HSE06 was mostly nearer where PBE0 gave under 5 eV, which averaged 0.5 too wide. PBE0 was nearer above. Beyond 6.5 eV both fell short. The DFT code gives the levels and the moments, and our own scripts find the band edges among them."}, "notes": ["The DFT code calculated the crystal as relaxed in r²SCAN, with no atom moved, in r²SCANh, which has 10% exact exchange at every range, with the rest of exchange and correlation from r²SCAN."], "values": {"band_gap_by_r²SCANh_in_eV": 7.1}, "structure": {"cell": {"a": 11.019, "c": 17.066}, "sites": [["Li", "6a", 0, 0, 0.25], ["Ba", "6b", 0, 0, 0], ["B", "18e", 0.4309, 0, 0.25], ["B", "36f", 0.0652, 0.2688, 0.1888], ["O", "18e", 0.1725, 0, 0.25], ["O", "36f", 0.0158, 0.2686, 0.9723], ["O", "36f", 0.1056, 0.5513, 0.7936]], "relaxed_in": "r²SCAN", "starting_structure": "a measured one from the Crystallography Open Database"}, "notes_on_the_results": {"notes": ["Band gap (r²SCANh): 7.10 eV, direct, at Γ. r²SCAN's own gap is 6.23 eV, and direct."]}, "run_times": {"this_calculation": ["r²SCANh single point with band energies (52 atoms, 3×3×3 k-mesh, bands at 3 k-points): 77 s on 16 vCPUs (AMD EPYC)."]}}